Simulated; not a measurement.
{"material": "amorphous Co₆₂P₂₄B₁₄", "nominal_atomic_percent": {"B": 14.0, "Co": 62.0, "P": 24.0}, "how_its_cells_were_made": "The learned potential PET-OMat-S 1.0 cooled 4 melts of about 100 atoms (starting temperature 2300 to 2500 K) at 63 to 69 K/ps, with its pressure corrected to DFT's, to 45% of their starting temperature, and then to 300 K in a few ps. VASP, in r²SCAN at one k-point, with collinear spin from a ferromagnetic start, then relaxed each glass's atoms and volume at 0 K. So fast a quench leaves more disorder than a real glass has, and the composition may really crystallise or unmix.", "cell": "Number 2 of 4. One cell's values scatter about the glass's.", "atoms_in_the_cell": {"B": 14, "Co": 62, "P": 24}, "structure": {"method": "A learned potential's quench, relaxed in r²SCAN by VASP.", "cubic_cell_side_angstrom": 10.088, "positions_angstrom": {"B": [[8.14, 3.96, 4.52], [2.38, 1.89, 5.0], [6.4, 7.67, 9.58], [1.94, 3.56, 5.73], [7.63, 9.66, 0.74], [3.42, 9.42, 9.3], [2.37, 7.91, 9.55], [7.6, 6.53, 3.05], [9.82, 1.06, 9.7], [6.91, 7.21, 6.38], [2.53, 0.45, 8.07], [7.46, 6.47, 0.17], [6.95, 3.83, 6.35], [9.8, 6.41, 5.12]], "Co": [[4.91, 2.25, 2.85], [3.0, 10.03, 5.66], [3.56, 7.11, 3.11], [0.28, 5.55, 9.77], [7.66, 4.5, 0.17], [6.13, 3.86, 4.47], [3.93, 3.89, 9.98], [1.07, 1.61, 1.1], [8.41, 8.12, 9.68], [8.56, 1.38, 1.14], [5.6, 5.79, 0.17], [9.3, 2.72, 3.14], [7.73, 0.42, 9.05], [1.48, 4.19, 1.39], [4.35, 7.58, 9.23], [9.92, 3.82, 5.34], [2.39, 0.9, 3.22], [8.55, 3.78, 7.55], [1.02, 4.32, 7.43], [6.4, 8.63, 7.83], [5.72, 6.01, 2.74], [3.14, 9.01, 1.25], [1.6, 3.32, 3.64], [3.74, 3.39, 4.8], [1.04, 7.63, 2.74], [1.3, 9.71, 9.58], [7.23, 6.23, 8.21], [1.54, 5.45, 5.03], [5.8, 5.44, 6.38], [2.56, 6.54, 0.93], [0.97, 8.04, 5.48], [2.98, 2.14, 6.94], [8.95, 7.9, 3.78], [6.19, 3.93, 8.34], [0.4, 1.44, 4.9], [8.9, 6.48, 1.48], [7.79, 5.88, 4.89], [6.55, 0.42, 2.15], [4.54, 9.68, 3.62], [7.62, 4.53, 2.69], [2.7, 8.53, 7.6], [3.77, 4.47, 2.6], [7.39, 9.1, 5.65], [6.99, 7.97, 1.69], [5.58, 9.5, 0.05], [4.53, 0.27, 7.78], [3.31, 7.32, 5.48], [3.38, 4.95, 6.55], [8.87, 7.37, 6.55], [5.66, 7.51, 4.84], [9.85, 5.31, 3.42], [1.27, 1.92, 8.63], [2.57, 5.9, 8.75], [8.46, 0.37, 3.76], [0.53, 7.61, 8.39], [9.72, 3.12, 9.83], [5.57, 2.28, 6.49], [3.41, 1.28, 9.93], [5.91, 2.23, 0.28], [0.81, 0.14, 6.95], [8.0, 2.22, 5.52], [9.42, 9.16, 1.63]], "P": [[1.84, 3.89, 9.37], [6.68, 9.0, 3.64], [4.8, 7.47, 1.36], [1.92, 5.65, 2.89], [4.51, 0.56, 1.6], [4.67, 8.54, 6.53], [5.76, 4.09, 1.55], [7.18, 2.17, 3.36], [9.4, 4.26, 1.48], [4.47, 5.6, 4.59], [4.66, 2.41, 8.47], [10.04, 2.29, 6.94], [9.38, 5.79, 7.84], [4.49, 1.37, 4.92], [9.47, 9.51, 5.48], [7.77, 2.52, 9.17], [2.46, 8.81, 3.9], [0.55, 7.64, 0.56], [4.68, 5.58, 8.28], [2.96, 2.58, 1.71], [0.25, 0.69, 2.79], [9.51, 9.55, 8.39], [1.84, 6.55, 6.86], [6.86, 0.61, 7.02]]}}, "density": {"method": "The volume that VASP's r²SCAN gave after the learned potential's quench.", "known_error": "Against 31 measured amorphous metals it was 3% high on average, and its root-mean-square error in a change was 9%.", "g_per_cm3": 7.36}}